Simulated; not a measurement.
{"molecule": "ZrCp", "what": "How (cyclopentadienyl)zirconium ionises, takes up an electron and breaks into ions, in the gas", "formula": "C5H5Zr", "ligands": {"Cp": "cyclopentadienyl"}, "about": "Each species is calculated as one molecule in vacuum, in its lowest form found. Molecules are chosen to fill series, and some have never been made.", "series": ["The ions of MCp, in the gas", "The ions of ZrX, in the gas", "The ions of ZrCpHₙ, in the gas", "The ions of ZrCpMeₙ, in the gas", "The ions of ZrCpFₙ, in the gas", "The ions of ZrCpClₙ, in the gas", "The ions of ZrCpBrₙ, in the gas", "The ions of ZrCp(NH2)ₙ, in the gas", "The ions of ZrCp(NMe2)ₙ, in the gas", "The ions of ZrCp(OH)ₙ, in the gas", "Ions by the loss of Cp from MCp, in the gas", "Ions by the loss of X from ZrX, in the gas", "Ions by the loss of Cp from ZrCpHₙ, in the gas", "Ions by the loss of Cp from ZrCpMeₙ, in the gas", "Ions by the loss of Cp from ZrCpFₙ, in the gas", "Ions by the loss of Cp from ZrCpClₙ, in the gas", "Ions by the loss of Cp from ZrCpBrₙ, in the gas", "Ions by the loss of Cp from ZrCp(NH2)ₙ, in the gas", "Ions by the loss of Cp from ZrCp(NMe2)ₙ, in the gas", "Ions by the loss of Cp from ZrCp(OH)ₙ, in the gas"], "method": {"program": "PySCF 2.15.1, with density fitting. Our own code converges most of its orbitals, by direct minimisation, moves the atoms, and does some of its sums in a faster order.", "structures": "Relaxed in ωB97X-D3(BJ) and def2-TZVP (def2-SVP on C and H past 12 atoms), with core potentials beyond Kr, and with diffuse s and p functions for an anion. Differences of its forces gave the harmonic vibrations. Hirshfeld's charges and spins rest on spherical, spin-restricted Hartree–Fock atoms in their ground configurations, with fractional fillings.", "search": "A neutral's shapes, conformers and spins were searched with the learned potential OrbMol-v2, and then with DFT. Each ion was relaxed in its likely spins, first in def2-SVP, from the neutral's structure, from forms that the potential proposed and, with up to 8 atoms, from stretched and bent ones. It's the lowest form that any start reached, even if its bonds changed. Other isomers weren't searched for, and may lie lower.", "energies": "Differences of single points on those structures, with all electrons and scalar relativity (X2C), in x2c-TZVPPall with diffuse s, p and d functions (on H, x2c-TZVPall with a diffuse s). Each electronic state is the lowest found in ωB97X-D3(BJ), and the other methods start from it. Open shells are unrestricted, and so is a singlet where that was found to lower it. The main method is ωB97M-V, whose VV10 term is added after convergence, and B2GP-PLYP is a double hybrid. Each species has the spin that is lowest in ωB97M-V, unless all three other functionals put another lower. PBE0, and r²SCAN more so, tend to spread a hole or an extra electron too widely, which makes such ions too stable. An anion counts only if it holds its electron, in ωB97M-V and at its own structure, since the energy of one that doesn't depends on the basis.", "CCSD(T)": "On BHandHLYP's determinant of the same state, in x2c-QZVPPall with diffuse s to f functions (on H, x2c-TZVPPall with diffuse s and p). The empty orbitals are cut to the natural ones with fillings over about 10⁻⁴, and MP2 adds the rest. The valence is correlated, with the outer core of groups 1 to 12 and the filled d shell of groups 13 and 14. It isn't extrapolated to a complete basis.", "shared_terms": "Every method's value includes the same spin–orbit shift, from two-component X2C with Boettger's screening, in a split-valence basis, with 30% exact and 70% non-collinear Slater exchange, whose spin part is scaled where a transition metal's spin would otherwise change. In tests that scaling itself lowered a state by up to 0.14 eV (2% of an ionisation energy), and which states had it isn't recorded. The shift can also miss much of a degenerate level's lowering, which matters most in small radicals of heavy metals. Adiabatic values and thresholds are for 0 K, with the same unscaled zero-point energies. Vertical ones have none. An affinity is positive where the anion lies below the neutral.", "neutrals_whose_search_was_refined_in_PBE0-D3(BJ)_in_dft": ["Cp"]}, "checks_against_measurements": ["On 24 measured vertical ionisation energies of transition metals' compounds (d⁰ and d¹⁰ halides and oxides, metallocenes and two carbonyls), ωB97M-V is off by a mean of 0.22 eV (2.3%), which passes the limit of 5% that was set beforehand, as do its trends. It had no case like this one, so this counts as unchecked.", "On 23 measured adiabatic ionisation energies of transition metals' compounds (small oxides, carbonyls, Cp compounds and three monofluorides), ωB97M-V is off by a mean of 0.22 eV (2.9%), which passes the limit of 5% that was set beforehand, as do its trends. It had no case like this one, so this counts as unchecked.", "On 36 measured adiabatic electron affinities of transition metals' compounds (mostly oxides and carbonyls, with only two halides), ωB97M-V is off by a mean of 0.20 eV (9.8%), which passes the limit of 12% that was set beforehand, as do its trends. It had no case like this one, so this counts as unchecked.", "On 14 measured vertical detachment energies (two thirds of them of metal halides' closed-shell anions), ωB97M-V is off by a mean of 0.13 eV (2.7%), but that is too few to judge. It gave no value for 1 more. Its mean signed error is -2.0%, and its largest is 0.22 eV. Its differences between related molecules are 17% off, and 5 of the 5 that are clearly not zero have the right sign. The other methods' mean errors are PBE0-D3(BJ) 11.1% on 14, r²SCAN-D4 15.0% on 14, B2GP-PLYP-D3(BJ) 5.4% on 14, CCSD(T) 1.2% on 14.", "On 16 measured thresholds of dissociative ionisation (of halomethanes, three hydrides and three carbonyls), ωB97M-V is off by a mean of 0.25 eV (2.1%), which passes the limit of 3% that was set beforehand, as do its trends. It had no case like this one, so this counts as unchecked.", "Vertical affinities and the other thresholds have no check of their own."], "check_of_the_search": "120 of these molecules, of up to 25 atoms, were drawn at random and calculated again from other starts, with twice the search. Of 63 main-group ones, 59 kept their ionisation energies and adiabatic affinity within 0.05 eV (about 0.5% of an ionisation energy), and in 1 a value changed by over 0.2 eV or only one search found the ion. Of 57 with a transition metal, 54 kept their ionisation energies and adiabatic affinity within 0.05 eV (about 0.5% of an ionisation energy), and in none a value changed by over 0.2 eV or only one search found the ion.", "check_in_a_second_code": "Psi4 1.11 repeated ωB97M-V's single points for 56 small molecules drawn at random, from its own first guess and with no search for the electronic state. Of 99 adiabatic ionisation energies and affinities, 88 agree within 0.02 eV (about 0.2% of an ionisation energy, or 1% of an affinity), and 9 differ by over 0.1 eV. In 8 of those Psi4's total energies are the higher, as they would be if it stopped in a higher state. The median difference is 0.3 meV. ", "doubts": ["One determinant may give only part of the spin–orbit lowering of the free Zr, so thresholds that produce it may be too high.", "One determinant may give only part of the spin–orbit lowering of the free Zr⁺, so thresholds that produce it may be too high.", "One determinant may give only part of the spin–orbit lowering of the free Zr⁻, so thresholds that produce it may be too high.", "Some of these results are doubtful; see the notes after them."], "ionisation": {"vertical_ionisation_energy": {"eV": {"ωB97M-V": 5.34, "PBE0-D3(BJ)": 5.48, "r²SCAN-D4": 5.49, "B2GP-PLYP-D3(BJ)": 5.32, "CCSD(T)": 5.43}, "agreement": "They agree on its sign, and span 0.17 eV (3% of ωB97M-V's).", "of_which_eV": {"spin–orbit": -0.01}}, "adiabatic_ionisation_energy": {"eV": {"ωB97M-V": 5.34, "PBE0-D3(BJ)": 5.48, "r²SCAN-D4": 5.5, "B2GP-PLYP-D3(BJ)": 5.32, "CCSD(T)": 5.44}, "agreement": "They agree on its sign, and span 0.18 eV (3% of ωB97M-V's).", "of_which_eV": {"zero-point": 0.02, "spin–orbit": -0.01}}, "the_ion's_relaxation_from_the_neutral's_structure_in_ωB97M-V_eV": -0.02, "the_orbital_that_is_emptied_in_ωB97M-V": {"percent_on": {"Zr 4d": 88, "C 2p": 9}, "rms_radius_Å": 1.6, "without_that_electron_it_is_a": "triplet"}}, "attachment": {"vertical_electron_affinity": {"eV": {"ωB97M-V": 0.6, "PBE0-D3(BJ)": 0.59, "r²SCAN-D4": 0.61, "B2GP-PLYP-D3(BJ)": 0.64, "CCSD(T)": 0.85}, "agreement": "They agree on its sign, and span 0.26 eV (43% of ωB97M-V's).", "of_which_eV": {"spin–orbit": 0.0}}, "adiabatic_electron_affinity": {"eV": {"ωB97M-V": 0.64, "PBE0-D3(BJ)": 0.61, "r²SCAN-D4": 0.65, "B2GP-PLYP-D3(BJ)": 0.67, "CCSD(T)": 0.88}, "agreement": "They agree on its sign, and span 0.27 eV (42% of ωB97M-V's).", "of_which_eV": {"zero-point": 0.02, "spin–orbit": 0.0}}, "anion's_vertical_detachment_energy": {"eV": {"ωB97M-V": 0.63, "PBE0-D3(BJ)": 0.61, "r²SCAN-D4": 0.64, "B2GP-PLYP-D3(BJ)": 0.66, "CCSD(T)": 0.87}, "agreement": "They agree on its sign, and span 0.26 eV (41% of ωB97M-V's).", "of_which_eV": {"spin–orbit": 0.0}}, "the_ion's_relaxation_from_the_neutral's_structure_in_ωB97M-V_eV": -0.03, "the_extra_electron's_orbital_in_the_relaxed_anion_in_ωB97M-V": {"percent_on": {"Zr 5s": 74, "beyond the free atoms' filled and partly filled shells": 24}, "rms_radius_Å": 2.9, "without_that_electron_it_is_a": "quartet"}}, "breaking": {"a_threshold_is": "The least energy that an electron has to bring, for two parts at rest in their lowest forms. An ion can appear later than that, since no barrier or rate of breaking is calculated, and attachment happens only at the molecule's resonances, which aren't calculated either. A negative threshold means that the step gives out energy. To break a bond into neutrals or an ion pair, an electron usually has to excite the molecule first, which can take several eV more than the energy given. Only the breaks that are listed were calculated, and another, such as one within a ligand or the loss of H2 or HX, may need less.", "breaks": [{"parts": [{"species": "Zr", "name": "zirconium atom", "spins": {"Zr": "triplet", "Zr⁺": "quartet", "Zr⁻": "quartet"}, "in_ωB97M-V_eV": {"adiabatic ionisation energy": 6.56, "adiabatic electron affinity": 0.29}}, {"species": "Cp", "name": "cyclopentadienyl radical", "spins": {"Cp": "doublet", "Cp⁺": "triplet", "Cp⁻": "singlet"}, "in_ωB97M-V_eV": {"adiabatic ionisation energy": 8.32, "adiabatic electron affinity": 1.78}}], "thresholds": [{"bond dissociation energy at 0 K": "ZrCp → Zr + Cp", "eV": {"ωB97M-V": 3.98, "PBE0-D3(BJ)": 4.44, "r²SCAN-D4": 4.29, "B2GP-PLYP-D3(BJ)": 4.09, "CCSD(T)": 4.03}, "agreement": "They agree on its sign, and span 0.46 eV (12% of ωB97M-V's).", "of_which_eV": {"zero-point": -0.13, "spin–orbit": -0.05}}, {"dissociative ionisation": "e⁻ + ZrCp → Zr⁺ + Cp + 2 e⁻", "eV": {"ωB97M-V": 10.54, "PBE0-D3(BJ)": 10.77, "r²SCAN-D4": 10.65, "B2GP-PLYP-D3(BJ)": 10.61, "CCSD(T)": 10.66}, "agreement": "They agree on its sign, and span 0.23 eV (2% of ωB97M-V's).", "of_which_eV": {"zero-point": -0.13, "spin–orbit": -0.01}, "dissociation_energy_of_ZrCp⁺_into_these_in_ωB97M-V_eV": 5.2}, {"dissociative ionisation": "e⁻ + ZrCp → Zr + Cp⁺ + 2 e⁻", "eV": {"ωB97M-V": 12.3, "PBE0-D3(BJ)": 12.69, "r²SCAN-D4": 12.49, "B2GP-PLYP-D3(BJ)": 12.28, "CCSD(T)": 12.42}, "agreement": "They agree on its sign, and span 0.41 eV (3% of ωB97M-V's).", "of_which_eV": {"zero-point": -0.05, "spin–orbit": -0.05}, "dissociation_energy_of_ZrCp⁺_into_these_in_ωB97M-V_eV": 6.96}, {"dissociative attachment": "e⁻ + ZrCp → Zr⁻ + Cp", "eV": {"ωB97M-V": 3.69, "PBE0-D3(BJ)": 3.84, "r²SCAN-D4": 3.62, "B2GP-PLYP-D3(BJ)": 3.9, "CCSD(T)": 3.72}, "agreement": "They agree on its sign, and span 0.28 eV (8% of ωB97M-V's).", "of_which_eV": {"zero-point": -0.13, "spin–orbit": 0.0}, "dissociation_energy_of_ZrCp⁻_into_these_in_ωB97M-V_eV": 4.34}, {"dissociative attachment": "e⁻ + ZrCp → Zr + Cp⁻", "eV": {"ωB97M-V": 2.2, "PBE0-D3(BJ)": 2.71, "r²SCAN-D4": 2.6, "B2GP-PLYP-D3(BJ)": 2.26, "CCSD(T)": 2.22}, "agreement": "They agree on its sign, and span 0.51 eV (23% of ωB97M-V's).", "of_which_eV": {"zero-point": -0.13, "spin–orbit": -0.05}, "dissociation_energy_of_ZrCp⁻_into_these_in_ωB97M-V_eV": 2.85}, {"ion pair": "e⁻ + ZrCp → Zr⁺ + Cp⁻ + e⁻", "eV": {"ωB97M-V": 8.76, "PBE0-D3(BJ)": 9.03, "r²SCAN-D4": 8.96, "B2GP-PLYP-D3(BJ)": 8.78, "CCSD(T)": 8.84}, "agreement": "They agree on its sign, and span 0.27 eV (3% of ωB97M-V's).", "of_which_eV": {"zero-point": -0.13, "spin–orbit": -0.01}}]}], "notes": ["In ωB97M-V the lowest dissociative ionisation here is e⁻ + ZrCp → Zr⁺ + Cp + 2 e⁻, at 10.54 eV. It's the lowest in the other methods too.", "In ωB97M-V the lowest dissociative attachment here is e⁻ + ZrCp → Zr + Cp⁻, at 2.20 eV. It's the lowest in the other methods too."]}, "structures": [{"species": "ZrCp", "spin": "quartet", "⟨S²⟩_in_ωB97M-V": 3.75, "spins_relaxed": ["doublet", "quartet"], "electronic_energies_of_other_low_spins_over_this_one_eV": {"doublet": {"ωB97M-V": 0.07, "PBE0-D3(BJ)": 0.34, "r²SCAN-D4": 0.22, "B2GP-PLYP-D3(BJ)": 0.08, "note": "This is a mixture of spins (⟨S²⟩ is 1.31 in ωB97M-V), so the pure doublet's gap may differ much."}}, "starts_relaxed": {"by the learned potential": 50, "by DFT": 2}, "in_ωB97X-D3(BJ)": {"parts": [{"part": "Zr", "count": 1, "Hirshfeld_charge_e": 0.22, "Hirshfeld_spin": 2.57}, {"part": "Cp", "count": 1, "distances_Å": {"Zr–C": [2.413, 2.413, 2.413, 2.413, 2.413]}, "Hirshfeld_charge_e": -0.22, "Hirshfeld_spin": 0.43}], "zero_point_energy_eV": 2.27, "atoms_Å": "Zr 0.000 0.000 0.000; C 0.393 2.309 0.581; C 1.524 1.865 -0.152; C 1.100 1.563 -1.473; C -0.293 1.821 -1.556; C -0.730 2.282 -0.287; H 0.388 2.616 1.616; H 2.531 1.775 0.227; H 1.728 1.204 -2.275; H -0.911 1.692 -2.432; H -1.740 2.566 -0.027"}}, {"species": "ZrCp⁺", "spin": "triplet", "⟨S²⟩_in_ωB97M-V": 2.0, "spins_relaxed": ["singlet", "triplet", "quintet"], "electronic_energies_of_other_low_spins_over_this_one_eV": {"singlet": {"ωB97M-V": 0.14, "PBE0-D3(BJ)": 0.16, "r²SCAN-D4": 0.17, "B2GP-PLYP-D3(BJ)": 0.15, "note": "This is a mixture of spins (⟨S²⟩ is 0.99 in ωB97M-V), so the pure singlet's gap may differ much. It's probably about twice as large."}}, "starts_relaxed": {"by the learned potential": 42, "by DFT": 6}, "in_ωB97X-D3(BJ)": {"parts": [{"part": "Zr", "count": 1, "Hirshfeld_charge_e": 0.86, "Hirshfeld_spin": 1.76}, {"part": "Cp", "count": 1, "distances_Å": {"Zr–C": [2.36, 2.386, 2.391, 2.435, 2.438]}, "Hirshfeld_charge_e": 0.13, "Hirshfeld_spin": 0.24}], "zero_point_energy_eV": 2.288, "atoms_Å": "Zr 0.000 0.000 0.000; C 0.351 2.334 0.612; C 1.478 1.876 -0.112; C 1.051 1.555 -1.431; C -0.346 1.816 -1.508; C -0.770 2.297 -0.245; H 0.346 2.650 1.646; H 2.490 1.814 0.264; H 1.685 1.229 -2.244; H -0.969 1.704 -2.385; H -1.778 2.582 0.021"}}, {"species": "ZrCp⁻", "spin": "triplet", "⟨S²⟩_in_ωB97M-V": 2.2, "spins_relaxed": ["singlet", "triplet", "quintet"], "electronic_energies_of_other_low_spins_over_this_one_eV": {"singlet": {"ωB97M-V": 0.3, "PBE0-D3(BJ)": 0.37, "r²SCAN-D4": 0.28, "B2GP-PLYP-D3(BJ)": 0.25, "note": "This is a mixture of spins (⟨S²⟩ is 1.01 in ωB97M-V), so the pure singlet's gap may differ much. It's probably about twice as large."}, "quintet": {"ωB97M-V": 0.37, "PBE0-D3(BJ)": 0.17, "r²SCAN-D4": 0.12, "B2GP-PLYP-D3(BJ)": 0.31}}, "starts_relaxed": {"by the learned potential": 42, "by DFT": 6}, "in_ωB97X-D3(BJ)": {"parts": [{"part": "Zr", "count": 1, "Hirshfeld_charge_e": -0.47, "Hirshfeld_spin": 1.53}, {"part": "Cp", "count": 1, "distances_Å": {"Zr–C": [2.448, 2.448, 2.448, 2.448, 2.448]}, "Hirshfeld_charge_e": -0.53, "Hirshfeld_spin": 0.47}], "zero_point_energy_eV": 2.252, "atoms_Å": "Zr 0.000 0.000 0.000; C 0.387 2.350 0.566; C 1.519 1.913 -0.172; C 1.091 1.606 -1.491; C -0.305 1.855 -1.568; C -0.740 2.315 -0.297; H 0.382 2.645 1.605; H 2.525 1.817 0.208; H 1.715 1.236 -2.291; H -0.929 1.708 -2.437; H -1.753 2.578 -0.030"}}], "notes_on_the_results": {"doubts": ["The doublet of ZrCp lies too close to its quartet to be sure of its spin.", "In ωB97M-V, ZrCp⁻ is a mixture of spins (⟨S²⟩ is 2.20, against 2.00 for a pure triplet), and no energy is corrected for that.", "In ωB97M-V, ZrCp⁻ at the neutral's structure is a mixture of spins (⟨S²⟩ is 2.21, against 2.00 for a pure triplet), and no energy is corrected for that."]}, "run_times": ["search over shapes, conformers and spins, with the learned potential OrbMol-v2 (11 atoms): 45 s on 4 vCPUs (AMD EPYC).", "ωB97X-D3(BJ) relaxations of a neutral species, with its vibrations, and its single points in four functionals and with spin–orbit coupling, and its ions at that structure, its Hartree–Fock orbitals and its dipole in small fields, in PySCF (11 atoms): 787 s on 8 vCPUs (AMD EPYC).", "CCSD(T) in a quadruple-zeta basis, in PySCF, 6 runs (11 atoms): 1,392 to 2,145 s each on 16 vCPUs (AMD EPYC).", "search over the ions' shapes, conformers and spins, with the learned potential OrbMol-v2, 2 runs (10 to 11 atoms): 28 to 65 s each on 4 vCPUs (AMD EPYC).", "ωB97X-D3(BJ) relaxations of a cation, with its vibrations, and its single points in four functionals and with spin–orbit coupling, in PySCF (11 atoms): 1,090 s on 8 vCPUs (AMD EPYC).", "ωB97X-D3(BJ) relaxations of an anion, with its vibrations, and its single points in four functionals and with spin–orbit coupling, in PySCF (11 atoms): 2,088 s on 8 vCPUs (AMD EPYC).", "ωB97X-D3(BJ) relaxations of a neutral species, with its vibrations, and its single points in four functionals and with spin–orbit coupling, and its ions at that structure, its Hartree–Fock orbitals and its dipole in small fields, in PySCF, 2 runs (1 to 10 atoms): 118 to 519 s each on 4 vCPUs (AMD EPYC).", "CCSD(T) in a quadruple-zeta basis, in PySCF, 3 runs (1 atoms): 18 to 35 s each on 4 vCPUs (AMD EPYC).", "ωB97X-D3(BJ) relaxations of a cation, with its vibrations, and its single points in four functionals and with spin–orbit coupling, in PySCF, 2 runs (1 to 10 atoms): 58 to 537 s each on 4 vCPUs (AMD EPYC).", "ωB97X-D3(BJ) relaxations of an anion, with its vibrations, and its single points in four functionals and with spin–orbit coupling, in PySCF, 2 runs (1 to 10 atoms): 65 to 441 s each on 4 vCPUs (AMD EPYC).", "CCSD(T) in a quadruple-zeta basis, in PySCF, 3 runs (10 atoms): 145 to 487 s each on 8 vCPUs (AMD EPYC, Intel Xeon)."]}